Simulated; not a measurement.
{"formula": "Sr5Ti2N6", "space_group": "C2/c", "property": "point defect", "of": {"defect": "Ti on Sr's site", "site": ["Sr", "8f", 0.1559, 0.3812, 0.7213]}, "method": {"name": "HSE06 supercell at one k-point, with the atoms held where r²SCAN left them after a search in PBEsol, and corrected for its size", "program": "VASP 6.6.1, with our DFT code for the band gap and the permittivities, and pydefect 0.10.1 for the correction"}, "notes": ["VASP then ran HSE06 on four of the defect's structures and on the perfect cell, with the atoms held. Those are the states that were stable in r²SCAN or might become so, with any other spin that lay lowest in PBEsol but that neither of the two could hold, and the hybrid hasn't tested any other charge. The valence-band top is the perfect cell's highest level, moved by r²SCAN's step from its k-point to the true top, and the gap of 2.6 eV is HSE06's by our DFT code.", "Each charge's spin was chosen at a k-point that splits degenerate levels, and in PBEsol unless another came close there, so a higher one may be the true one. Only the nearest neighbours are listed, so longer bonds may be left out.", "The remaining notes are on the crystal's structure and ground state.", "The gap in r²SCAN is typically 20 to 30% too narrow, by our tests."], "caution": "Some of these results are doubtful; see the notes after them.", "structure": {"cell": {"a": 10.581, "b": 6.826, "c": 13.593, "beta": 101.83}, "sites": [["Sr", "4e", 0, 0.1426, 0.25], ["Sr", "8f", 0.0402, 0.2371, 0.0012], ["Sr", "8f", 0.1559, 0.3812, 0.7213], ["Ti", "8f", 0.224, 0.3905, 0.4285], ["N", "8f", 0.0555, 0.4847, 0.3761], ["N", "8f", 0.1479, 0.0261, 0.6444], ["N", "8f", 0.2121, 0.1044, 0.4266]], "relaxed_in": "r²SCAN", "starting_structure": "a calculated one from the Materials Project"}, "values": {"host_band_gap_eV": 2.59, "stable_charges": [2, 1, 0], "further_charges_may_be_stable": true, "transition_levels": [{"charges": "+2/+1", "above_valence_band_eV": 1.83, "below_conduction_band_eV": 0.76}, {"charges": "+1/0", "above_valence_band_eV": 2.35, "below_conduction_band_eV": 0.24}]}, "ground_state": {"method": "r²SCAN", "program": "our DFT code", "energy_above_hull_meV_per_atom": 35, "magnetic_order": "none"}, "notes_on_the_results": {"notes": ["Charges from +2 to 0 were calculated, in a supercell of 78 atoms whose images lie 10.6 Å apart. There, at one mean-value k-point, away from Γ, VASP relaxed 13 defect structures with PBEsol, and then, with r²SCAN, the best at each charge that the defect held. A relaxation stops, often at its first step in the second functional, once it is predicted to gain under 4 meV more in the first or 8 meV in the second, and that gain is counted. One that runs out of steps may have up to 50 meV left. The size correction (after Kumagai and Oba) uses a static permittivity of 15.0 to 19.2 by axis. Of three sites it is on the one that is lowest at a charge of +2, by 0.79 and 1.95 eV in PBEsol. Its other charges were started only there, and on another site its levels may differ.", "As the Fermi level rises through the gap, the defect's charge goes from +2 to +1, then 0. (+2/+1) lies 1.83 eV above the valence-band top and 0.76 eV below the conduction-band bottom. (+1/0) lies 2.35 eV above the valence-band top and 0.24 eV below the conduction-band bottom. No negative state was found to be stable in the gap.", "Counting from the valence-band top, the study from r²SCAN's energies, in the same gap, has (+2/+1) at 1.58 eV; (+1/0) unsettled at 2.56 eV. That study's energy at a charge of +1 isn't plain r²SCAN's, whose self-interaction tends to spread a carrier. The trapped electron's energy is taken from its orbital, as calculated in the same structure without that carrier. Not all of that study's levels are settled.", "At a charge of +2, it has 4 N at 1.97 to 2.01 Å, where Sr had 5 N at 2.53 to 2.70 Å (of which 1 N is now 3.30 Å away), and lies 0.5 Å off the site, and 2 N atoms have moved 0.7 to 0.9 Å towards the defect's site. At a charge of +1, with one unpaired electron and 43% of the atoms' spin on one Ti, it has 4 N at 1.90 to 2.04 Å, where Sr had 5 N at 2.53 to 2.70 Å (of which 1 N is now 3.32 Å away), and lies 0.5 Å off the site, and 2 N atoms have moved 0.8 Å towards the defect's site. At a charge of 0, with two unpaired electrons and 73% of the atoms' spin on three Ti, it has 4 N at 1.94 to 2.07 Å, where Sr had 5 N at 2.53 to 2.70 Å (of which 1 N is now 3.32 Å away), and lies 0.5 Å off the site, and 2 N atoms have moved 0.8 Å towards the defect's site.", "With self-interaction taken out, the study in r²SCAN traps an electron 1.01 eV from the conduction-band bottom, at a charge of +1. Methods can differ by half an eV or more on such a carrier, even on one structure.", "Where Ti has a partly filled d or f shell, its levels are less sure, since its structures and spins come from semilocal functionals, and a hybrid too can misplace such a shell. No run was made at a negative charge, since the search stops where PBEsol shows no level of the defect's own for more electrons, so such a state isn't ruled out.", "HSE06 often makes so wide a gap too narrow, by a few tenths of an eV or, in the widest, by over 2 eV, so levels may lie further from one edge or both than is given, and one just inside the true gap may be missed.", "The remaining notes are on the crystal's structure and ground state.", "The crystal lies 35 meV per atom above another structure of this formula, one built by analogy with a form of Ba₅Ti₂N₆, in space group P-1."], "on_the_method": {"known_error": "This sort of defect wasn't checked systematically, but donors' levels deeper than 0.1 eV were 0.3 eV from measured ones on average, and anion vacancies' 0.5 eV."}}, "run_times": {"this_property": ["Our DFT code, r²SCAN single point (26 atoms, 24 k-points): 22 s on 4 vCPUs (Intel Xeon).", "Our DFT code, HSE06 single point with band energies (26 atoms, 30 k-points, bands at 1 k-point): 3.3 min on 32 vCPUs (Intel Xeon).", "Our DFT code, r²SCAN single point with band energies (26 atoms, 42 k-points, bands at 4 k-points): 16 s on 16 vCPUs (Intel Xeon).", "Our DFT code, r²SCAN DFPT Γ-point phonons, permittivity and Born charges with their ground state (26 atoms, 32 k-points, further k-points of its own for the field's response): 3.8 min on 16 vCPUs (Intel Xeon).", "pydefect, finite-size charge corrections, 18 runs: 2 to 6 s each on 4 vCPUs, summing to 54 s.", "Its runs, timed or not, include those on the perfect crystal, and the semilocal search for the defect's structures."]}}